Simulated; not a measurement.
{"formula": "Zn2OS", "space_group": "I-42d", "property": "doping limits", "method": {"name": "r²SCAN supercells of the charged native defects, at one k-point, corrected for their size, and set against HSE06's band edges", "program": "VASP 6.6.1, with our DFT code for the band edges and the permittivity, and pydefect 0.10.1 for the correction", "known_error": "Where two crystals' limits differed by 0.75 eV or more, the one with the lower value had reached the higher measured carrier density in 26 of 26 p-type pairs, mostly against three oxides, and 36 of 47 n-type ones, and in wide gaps the limits can be too hopeful by 0.7 eV or more."}, "notes": ["The limits are from vacancies of Zn, O and S; interstitial Zn, O and S; the antisites O on Zn, S on Zn, Zn on O and Zn on S. Net charges are in brackets, with any spin. With its electrons paired, each is taken at its usual charges, or, if it has none, at growing charges of both signs, up to one that is too great for it, and beyond 4 only as far as its ions' full charges lead. Unpaired electrons are tried where one of those states has a level for them. A listed state needn't be the defect's stable one anywhere in the gap, and at a high charge may include carriers that the host traps beside it. The supercell has 64 atoms, and its images lie 9.9 Å apart. There, at one mean-value k-point, away from Γ, VASP relaxed 48 defect structures with PBEsol, and then, with r²SCAN, each defect's best at each charge that it held. A relaxation stops, often at its first step in the second functional, once it is predicted to gain under 4 meV more in the first or 8 meV in the second, and that gain is counted. One that runs out of steps may have up to 50 meV left. The size correction (after Kumagai and Oba) uses a static permittivity of 9.4 to 9.7 by axis.", "A limit is the Fermi level at which the first of these native defects costs nothing, and says nothing of whether a dopant dissolves or is shallow.", "The remaining notes are on the crystal's structure and ground state.", "The gap of an oxide of Zn, Cd, In or tetravalent Sn in r²SCAN is often half the real one."], "caution": "Some of these results are doubtful; see the notes after them.", "values": {"host_band_gap_eV": 2.56, "p_type_limit_above_valence_band_eV": 0.34, "n_type_limit_below_conduction_band_eV": -0.87, "growth_for_these_limits": "the best for each doping"}, "structure": {"cell": {"a": 4.958, "c": 9.901}, "sites": [["Zn", "8d", 0.1943, 0.25, 0.125], ["O", "4a", 0, 0, 0], ["S", "4b", 0, 0, 0.5]], "relaxed_in": "r²SCAN", "starting_structure": "a calculated one from the Open Quantum Materials Database"}, "ground_state": {"method": "r²SCAN", "program": "our DFT code", "energy_above_hull_meV_per_atom": 65, "magnetic_order": "none"}, "notes_on_the_results": {"notes": ["Aligned by the mean electrostatic potential, HSE06's valence-band top lies 0.57 eV below r²SCAN's, and its conduction-band bottom 0.26 eV above r²SCAN's, whose gap is 1.73 eV with the supercell's settings. The chemical potentials are bounded by the crystal's competing phases, calculated in our DFT code with r²SCAN at 0 K, and by O₂ at 1000 K and 1 bar, with free energies from CODATA and the NIST-JANAF tables. Any lower form of its own formula is ignored. These energies put the crystal 65 meV per atom above its competing phases of other formulas, so it is taken as level with them, which narrows the chemical potentials' range or fixes them. No growth is in equilibrium with so unstable a crystal. Its own atoms' chemical potentials are on average 0.07 eV higher than those that are used, and one element's may be many times that, which could shift a limit either way.", "p-type limit: 0.34 eV, counted from the valence-band top into the gap. With the Fermi level there, the S vacancy (2+) costs nothing. This is with chemical potentials, counted from the elements at 0 K, of −1.42 eV for Zn, −1.86 eV for O and −0.55 eV for S, in equilibrium with solid ZnO from the Materials Project, solid ZnS from the Materials Project and solid ZnSO₄ from the Materials Project.", "In that growth, with the Fermi level at the valence-band top, the formation energies, in the order in which the donors would pin it, are −0.69 eV for the S vacancy (2+), −0.19 eV for the O vacancy (2+), 0.06 eV for interstitial Zn (2+), 1.09 eV for Zn on S (4+), 1.37 eV for Zn on O (4+), 1.35 eV for Zn on S (3+, spin 1/2), 1.57 eV for Zn on O (3+, spin 1/2), 1.15 eV for S on Zn (2+), 1.57 eV for Zn on S (2+), 1.87 eV for Zn on O (2+), 2.18 eV for S on Zn (+, spin 1/2), 3.52 eV for Zn on S (+, spin 1/2) and 3.80 eV for Zn on O (+, spin 1/2). Around the S vacancy (2+), its 4 nearest Zn (at first 2.32 Å away) move about 0.4 Å outwards.", "n-type limit: −0.87 eV, counted from the conduction-band bottom into the gap, and so inside the band. Only with the Fermi level there would the Zn vacancy (2−) cost nothing. This is with chemical potentials, counted from the elements at 0 K, of 0.00 eV for Zn, −3.27 eV for O and −1.96 eV for S, in equilibrium with elemental Zn, solid ZnO from the Materials Project and solid ZnS from the Materials Project.", "In that growth, with the Fermi level at the conduction-band bottom, the formation energies, in the order in which the acceptors would pin it, are 1.74 eV for the Zn vacancy (2−), 3.46 eV for interstitial O (2−), 7.34 eV for Zn on S (4−), 5.51 eV for Zn on S (3−, spin 1/2), 3.96 eV for Zn on S (2−), 2.96 eV for the Zn vacancy (−, spin 1/2), 3.23 eV for Zn on S (−, spin 1/2), 6.59 eV for O on Zn (2−), 7.16 eV for interstitial S (2−), 3.90 eV for interstitial O (−, spin 1/2), 6.72 eV for interstitial S (−, spin 1/2) and 7.48 eV for O on Zn (−, spin 1/2). Where a defect costs more at a greater charge, by these energies it never takes that charge with the Fermi level in the gap. Around the Zn vacancy (2−), its 2 nearest O (at first 2.00 Å away) move about 0.25 Å outwards, and its 2 nearest S (at first 2.32 Å away) move about 0.15 Å inwards.", "HSE06 often falls short in a gap this wide. DD-RSH-CAM, a hybrid whose exact exchange follows the crystal's screening in r²SCAN, puts the band edges 3.3 eV apart, by our DFT code and without spin–orbit coupling. In oxides that is often 0.5 eV or more too wide. With its edges in place of HSE06's, the same defects would give a p-type limit of 0.91 eV and an n-type limit of −0.66 eV. In our tests on four oxides and nitrides, published n-type limits lay within about 0.2 eV of DD-RSH-CAM's, and three p-type ones between the two hybrids'.", "O on Zn (2+), O on Zn (+), S on Zn (4+) and S on Zn (3+) are left out, since each doesn't hold that charge here, and takes electrons from the valence band or from distant atoms. The S vacancy (2−), the S vacancy (−), O on Zn (4−), O on Zn (3−), Zn on O (2−) and Zn on O (−) are left out, since each doesn't hold that charge here, and gives electrons to the conduction band or to distant atoms. Whether a defect holds a charge was tested only in PBEsol or r²SCAN, so a state that is left out might be held with the Fermi level between r²SCAN's band edge and HSE06's. Both limits lie beyond r²SCAN's own band edges, so such a state could pin the Fermi level sooner. A hole or an electron in a wide orbital that is made of a band's own states is taken to move with that band's edge from r²SCAN to HSE06. The formation energies above include that change, which is 0.52 eV for Zn on S (4−) and 0.26 eV for Zn on S (3−, spin 1/2). Far inside a band, a charge state that wasn't calculated can form first. So may one that the defect doesn't hold at the band's edge. Such a limit can therefore be too hopeful, by up to about 1 eV."]}, "run_times": {"this_property": ["Our DFT code, r²SCAN single point (8 atoms, 75 k-points): 6 s on 4 vCPUs (Intel Xeon).", "Our DFT code, HSE06 single point with band energies (8 atoms, 75 k-points, bands at 1 k-point): 17 s on 16 vCPUs (AMD EPYC).", "Our DFT code, r²SCAN single point with band energies (8 atoms, 147 k-points, bands at 4 k-points): 8 s on 4 vCPUs (AMD EPYC).", "Our DFT code, r²SCAN DFPT Γ-point phonons, permittivity and Born charges with their ground state (8 atoms, 128 k-points, 432-point k-mesh for the density and further k-points of its own for the field's response): 28 s on 16 vCPUs (AMD EPYC).", "pydefect, finite-size charge corrections, 73 runs: 2 to 3 s each on 4 vCPUs, summing to 2.8 min.", "Our DFT code, r²SCAN DFPT permittivity and Born charges with their ground state (8 atoms, 128 k-points, further k-points of its own for the field's response): 29 s on 4 vCPUs (AMD EPYC 9R45).", "Our DFT code, RPA@r²SCAN dielectric matrix at one q-point with its ground state (8 atoms, 9 k-points, 1,092 empty bands, 150 eV screening cutoff): 15 s on 16 vCPUs (AMD EPYC).", "Our DFT code, DD-RSH-CAM single point (8 atoms, 75 k-points): 17 s on 16 vCPUs (AMD EPYC).", "Our DFT code, DD-RSH-CAM's screened stand-in single point with band energies (8 atoms, 75 k-points, bands at 1 k-point): 22 s on 16 vCPUs (AMD EPYC).", "Its runs, timed or not, include those on the perfect crystal, and any on an element, but not those behind its hull of competing phases."]}}